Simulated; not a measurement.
{"formula": "Sn2GeTe3", "space_group": "P-3m1", "property": "electric field gradients and quadrupole couplings", "method": {"name": "r²SCAN+rVV10", "program": "dft", "known_error": "In our tests on 74 crystals, 83 quadrupole couplings of various elements lay typically 10% from the measured ones, and within 25% four times in five, though small ones can be far off."}, "notes": ["The gradients are for atoms at rest. Vzz is the tensor's principal value of largest size. A coupling is the size of eQVzz/h, for the isotope's tabulated quadrupole moment Q (Stone, IAEA, INDC(NDS)-0833, 2021). A site's number counts its element's sites in the structure's order.", "Spin–orbit coupling is left out, which can move the gradients at and beside Sn and Te. In our tests it moved some heavy elements' by next to nothing, and Bi's in Bi₂Se₃ by over half.", "The remaining notes are on the crystal's structure and ground state.", "The ground state's two gaps alone don't show whether spin–orbit coupling has inverted the bands."], "caution": "The crystal's structure or ground state is in some doubt; see the notes after the results.", "structure": {"cell": {"a": 4.376, "c": 10.744}, "sites": [["Sn", "2d", "1/3", "2/3", 0.3258], ["Ge", "1a", 0, 0, 0], ["Te", "1b", 0, 0, 0.5], ["Te", "2d", "1/3", "2/3", 0.8475]], "relaxed_in": "r²SCAN+rVV10", "starting_structure": "a calculated one from the Materials Project"}, "values": {"sites": {"Sn": {"Vzz_1e21_V_per_m2": -0.63, "asymmetry": 0.0}, "Ge": {"Vzz_1e21_V_per_m2": -0.7, "asymmetry": 0.0, "Vzz_axis": "along c", "isotope": "73Ge", "quadrupole_coupling_size_MHz": 3.31, "highest_NQR_line_MHz": 0.551}, "Te1": {"Vzz_1e21_V_per_m2": 3.67, "asymmetry": 0.0}, "Te2": {"Vzz_1e21_V_per_m2": -2.18, "asymmetry": 0.0}}}, "ground_state": {"method": "r²SCAN+rVV10", "program": "dft", "energy_above_hull_meV_per_atom": 21, "magnetic_order": "none"}, "notes_on_the_results": {"notes": ["By Löwdin's projections, Ge's p orbital along the axis of Vzz holds 0.72 electrons, and the two across it 0.71 each on average. These counts move charge from anions to cations, so they compare only between sites with like neighbours, and to about 0.03 electron. In our tests an imbalance of under 0.2 electron followed the gradient poorly.", "The remaining notes are on the crystal's structure and ground state.", "Learned potentials relaxed some other structures of this formula and put them higher, and DFT didn't calculate them, so one may still be lower.", "In r²SCAN+rVV10, a gap as narrow as this crystal's is often half the real one, or less."]}, "run_times": {"this_property": ["r²SCAN+rVV10 single point with electric field gradients (6 atoms, 243 k-points): 10 s on 4 vCPUs (AMD EPYC).", "r²SCAN+rVV10 single point (6 atoms, 243 k-points): 12 s on 4 vCPUs (AMD EPYC).", "Together these used 88 vCPU-seconds."]}}